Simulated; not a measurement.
{"formula": "Au2AlTe3", "space_group": "Cc", "property": "Mössbauer parameters", "of": {"nucleus": "197Au"}, "method": {"name": "r²SCAN+rVV10", "program": "dft", "known_error": "Those of linear gold(I) were 11 to 38% too small, and those of square-planar gold(III) up to 1.9 mm/s off, most of all where the measured one is near zero."}, "notes": ["Spin–orbit coupling is left out, which can move the gradients at and beside Au and Te. In our tests it moved some heavy elements' by next to nothing, and Bi's in Bi₂Se₃ by over half."], "structure": {"cell": {"a": 7.573, "b": 13.202, "c": 7.523, "beta": 109.32}, "sites": [["Au", "4a", 0, 0.0823, 0], ["Au", "4a", 0.0153, 0.2566, 0.502], ["Al", "4a", 0.0229, 0.4171, 0.0126], ["Te", "4a", 0.3891, 0.4123, 0.124], ["Te", "4a", 0.3884, 0.078, 0.1376], ["Te", "4a", 0.3922, 0.2467, 0.6249]], "relaxed_in": "r²SCAN+rVV10", "starting_structure": "a calculated one from the Alexandria database"}, "values": {"sites": {"Au1": {"isomer_shift_mm_per_s": null, "quadrupole_splitting_mm_per_s": -0.55, "Vzz_1e21_V_per_m2": -4.9, "asymmetry": 0.64, "Vzz_axis": "at 27° to its shortest bond (to Te)"}, "Au2": {"isomer_shift_mm_per_s": null, "quadrupole_splitting_mm_per_s": -0.29, "Vzz_1e21_V_per_m2": -2.66, "asymmetry": 0.5, "Vzz_axis": "at 59° to its shortest bond (to Te)"}}}, "ground_state": {"method": "r²SCAN+rVV10", "program": "dft", "energy_above_hull_meV_per_atom": 86, "magnetic_order": "none"}, "notes_on_the_results": {"notes": ["The parameters are for atoms at rest. Velocities are for the γ ray of 77.3 keV. The splitting has the sign of eQVzz, for the ground level's tabulated quadrupole moment Q of +547 mb (Stone, IAEA, INDC(NDS)-0833, 2021). A site's number counts its element's sites in the structure's order.", "At Au1 the isomer shift comes out as +0.26 mm/s.", "At Au2 the isomer shift comes out as +0.15 mm/s.", "By Löwdin's projections in the DFT code, Au1's d orbitals hold 9.74 electrons, and dxy + dx²−y² − (dxz + dyz)/2 − dz² is +0.03, with z along the axis of Vzz; Au2's d orbitals hold 9.74 electrons, and dxy + dx²−y² − (dxz + dyz)/2 − dz² is −0.01, with z along the axis of Vzz. These counts move charge from anions to cations, so they compare only between sites with like neighbours, and to about 0.03 electron. A positive imbalance makes Vzz more positive, but uneven p orbitals, which aren't counted, often outweigh it.", "The isomer shift is against a source in Pt, from the density at the nucleus by a straight line that is fitted to the measured shifts of 12 sites. It misses those by nearly a fifth of their range, so the shift isn't given as a value."]}, "run_times": {"this_property": ["r²SCAN+rVV10 single point with electric field gradients (12 atoms, 576 k-points): 3.0 min on 16 vCPUs (Intel Xeon).", "r²SCAN+rVV10 single point with electric field gradients on a coarser k-mesh as a check (12 atoms, 294 k-points): 2.9 min on 4 vCPUs (Intel Xeon).", "r²SCAN+rVV10 single point (12 atoms, 294 k-points): 45 s on 16 vCPUs (AMD EPYC).", "Together these used 71 vCPU-minutes."]}}